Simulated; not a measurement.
{"formula": "Mn3CoRu2As3", "space_group": "Amm2", "property": "plasma frequency and Fermi velocity", "method": {"name": "r²SCAN", "program": "The DFT code and BoltzTraP2 26.3.1", "known_error": "In our tests on 28 metals, its plasma frequencies missed the measured ones by 13% in the median and were mostly too high, most of all in the magnets Fe and FeSn, at 1.7 and 2.6 times the measured."}, "notes": ["BoltzTraP2 interpolated the bands from 660 irreducible k-points. The sums over the Fermi surface are at 300 K, without spin–orbit coupling. The plasma frequency is Drude's, unscreened. All electrons are taken to have one mean free path λ, which isn't calculated. Correlations that make electrons heavier are left out.", "These are the figures of the magnetic order that is given, and can change much with that order.", "The remaining notes are on the crystal's structure and ground state.", "r²SCAN puts the magnetic metals Cr, Fe and Co too low in energy beside many of their compounds, so one that has been made can seem unstable, most of all where that element is among its competing phases.", "r²SCAN can give a metal moments that are too large, or that the real one lacks, and can choose the wrong order.", "r²SCAN's large moments on Mn made several metals' volumes over 5% too large in our tests."], "structure": {"cell": {"a": 3.652, "b": 11.151, "c": 6.273}, "sites": [["Mn", "2a", 0, 0, 0], ["Mn", "4d", 0, 0.2085, 0.3958], ["Co", "2b", 0.5, 0, 0.3357], ["Ru", "4e", 0.5, 0.1275, 0.7174], ["As", "2a", 0, 0, 0.5735], ["As", "4e", 0.5, 0.1616, 0.102]], "relaxed_in": "r²SCAN", "starting_structure": "a calculated one, made by putting other elements into a structure from the Materials Project or the Crystallography Open Database and relaxing it with the learned potential PET-OMat"}, "values": {"plasma_frequency_eV": 2.62, "rms_fermi_velocity_1e5_m_per_s": 3.19, "resistivity_times_mean_free_path_1e-16_ohm_m2": 25.0, "lowest_plasma_frequency_eV": 2.01, "highest_plasma_frequency_eV": 3.36, "resistivity_times_mean_free_path_along_best_axis_1e-16_ohm_m2": 16.4, "resistivity_times_mean_free_path_along_worst_axis_1e-16_ohm_m2": 37.6, "spin_polarisation_of_current_percent": -35}, "ground_state": {"method": "r²SCAN", "program": "dft", "energy_above_hull_meV_per_atom": 30, "magnetic_order": "ferromagnetic"}, "notes_on_the_results": {"notes": ["The plasma frequency is 3.36 eV along a, 2.31 along c and 2.01 along b, with a root mean square of 2.62.", "The resistivity times λ is 16.4 × 10⁻¹⁶ Ω m² along a, 30.7 along c and 37.6 along b, with a harmonic mean of 25.0.", "The mean plasma frequency is 1.50 eV for the majority spin and 2.16 eV for the minority spin, which add in squares. In these sums the two spins have 0.10 and 0.27 states per eV and atom, with root-mean-square velocities of 3.44 and 3.08 × 10⁵ m/s. With one relaxation time, the current's spin polarisation is 35%, in favour of the minority spin."]}, "run_times": {"this_property": ["r²SCAN single point with band energies, 6 runs (9 atoms, 768 k-points, spin-polarised): from 29 s (bands at 100 k-points) to 68 s (bands at 320 k-points) on 16 vCPUs (AMD EPYC), summing to 4.5 min.", "BoltzTraP2, band interpolation and Boltzmann transport, 3 runs (9 atoms): from 5 s (8 bands, 100 irreducible k-points) to 6 s (10 bands, 660 irreducible k-points) on 4 vCPUs (AMD EPYC), summing to 17 s.", "Together these used 74 vCPU-minutes."]}}